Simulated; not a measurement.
{"formula": "C6H5F", "space_group": "P4_32_12", "property": "relaxed structure and formation energy", "method": {"name": "r²SCAN+rVV10", "program": "dft", "known_error": "On molecular and organic crystals with hydrogen in our tests, none with a Hubbard U, it put 14 formation energies 0.1 eV per atom below their measured enthalpies, and made volumes 5% too small, on average. Its competing phases and elements may have used any of our builds. Put on one zero, their energies agreed within 0.13 meV per atom in nine of ten, but about one magnetic run in fifty ended in another state."}, "notes": ["A learned potential took the relaxation's first steps, and DFT finished it. No distortion of lower symmetry was looked for, except any that an order of spins or orbitals brings, so the crystal may be unstable against one.", "The hull is built from a list of measured and predicted phases of these elements, in the same method. Most of those were relaxed by a learned potential and then loosely by DFT, which in a few left the potential's cell as it was.", "The formation energy leaves out zero-point energy, which matters with so much hydrogen.", "The cohesive energy is relative to free atoms, and not to free molecules.", "An organic compound can lie far above the hull and still keep, since its bonds change only over high barriers.", "The groups are judged by their atoms' distances, and leave out bonds to metals.", "A label such as C1 counts that element's sites, in the structure's order.", "The formation energy is relative to graphite, H₂ molecules and F₂ molecules.", "In a crystal of molecules, the gap in r²SCAN+rVV10 was typically 35 to 45% narrower than by G₀W₀ in our tests."], "values": {"formation_energy_eV_per_atom": -0.195, "energy_above_hull_meV_per_atom": 192, "cohesive_energy_eV_per_atom": 5.1, "band_gap_eV": 4.53, "gap_is_direct": false, "least_direct_gap_eV": 4.57, "density_g_per_cm3": 1.41, "volume_Å3_per_atom": 9.46, "magnetic_order": "none", "covalent_groups_of_non_metals_per_formula_unit": {"C6H5F": 1}, "dimensions_of_bonding": 0, "is_polar": false, "nearest_neighbours_Å": {"C–H": 1.08, "C–F": 1.36}, "neighbours": {"C1": "1 F at 1.36 Å and 2 C at 1.38 Å", "C2, C3 and C4": "1 H at 1.08 Å and 2 C at 1.38 to 1.39 Å (C–C–C 118 to 120°)", "H1, H2 and H3": "1 C at 1.08 Å", "F": "1 C at 1.36 Å"}, "lowest_mixture_of_other_formulas": [{"formula": "CH4", "space_group": "I-43m", "share_of_atoms": 0.417, "formation_energy_eV_per_atom": -0.258, "structure_is_from": "the Materials Project"}, {"formula": "C", "share_of_atoms": 0.417}, {"formula": "HF", "space_group": "Cmc2_1", "share_of_atoms": 0.167, "formation_energy_eV_per_atom": -1.678, "structure_is_from": "our own calculations"}], "energy_above_that_mixture_meV_per_atom": 192}, "structure": {"cell": {"a": 5.622, "c": 14.372}, "sites": [["C", "4a", 0.0125, 0.0125, 0], ["C", "4a", 0.6674, 0.6674, 0], ["C", "8b", 0.0454, 0.8145, 0.9445], ["C", "8b", 0.1311, 0.359, 0.4445], ["H", "4a", 0.531, 0.531, 0], ["H", "8b", -0.0148, 0.6114, 0.1508], ["H", "8b", 0.2037, 0.7984, 0.9021], ["F", "4a", 0.1832, 0.1832, 0]], "relaxed_in": "r²SCAN+rVV10", "before_relaxation": {"source": "a measured one from the Crystallography Open Database", "space_group": "P4_32_12", "cell": {"a": 5.799, "c": 14.53}, "sites": [["C", "4a", 0.0096, 0.0096, 0], ["C", "4a", 0.6761, 0.6761, 0], ["C", "8b", 0.0409, 0.8191, 0.9448], ["C", "8b", 0.1297, 0.349, 0.4451], ["H", "4a", 0.5636, 0.5636, 0], ["H", "8b", 0.0248, 0.6179, 0.1589], ["H", "8b", 0.1733, 0.8095, 0.9095], ["F", "4a", 0.1759, 0.1759, 0]]}}, "measured": ["Measured at 123 K: a = 5.799 Å and c = 14.530 Å (Journal of the American Chemical Society, 1998; COD 4116819). The relaxed volume is 7.0% smaller. In the measured cell, the relaxed fractional coordinates put every atom but H within 0.08 Å of its measured place, and every H within 0.27 Å. A measured place of H is often rough, above all where it was found with X-rays, which hardly see H and put it too near the atom that it is bonded to."], "notes_on_the_results": {"notes": ["Its volume ends 7% smaller than in the measured structure from which it began. The calculation leaves out thermal and zero-point expansion.", "The strongest bonds, judged by their lengths, form separate C₆H₅F groups, and the shortest contact between those is H–F at 2.37 Å. Between atoms other than H it is C–F at 3.22 Å.", "No other structure of this formula was found to lie lower.", "No moments survive from a start with parallel spins.", "The band gap is indirect, from a point near k = (0.32, 0.32, 0) to M. At their nearest, the two edges' k-points lie 0.28 Å⁻¹ apart. The least direct gap lies at a point near k = (0.42, 0.42, 0). Here k is in the reciprocal axes of the conventional cell."]}, "run_times": {"relaxation_and_ground_state": ["The learned potential PET-MAD, first guess at the structure, which DFT may not use (48 atoms): 24 s on 4 vCPUs (AMD EPYC).", "r²SCAN+rVV10 single point (48 atoms, 16 k-points, spin-polarised): 13 s on 16 vCPUs (AMD EPYC).", "r²SCAN+rVV10 relaxation, 2 runs (48 atoms): 18 s (100 k-points, 2 steps) and 25 s (16 k-points, 13 steps) on 16 vCPUs (AMD EPYC).", "r²SCAN+rVV10 single point with band energies, 3 runs (48 atoms, 18 k-points): from 8 s (bands at 7 k-points) to 13 s (bands at 26 k-points) on 16 vCPUs (AMD EPYC), summing to 31 s.", "Together these used 25 vCPU-minutes."]}}